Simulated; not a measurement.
{"formula": "MnFe2InC", "space_group": "C2/m", "property": "Bader charges", "method": {"name": "r²SCAN, with Bader's analysis of the density", "program": "our DFT code", "known_error": "In our tests on over 100 crystals, our DFT code's and VASP's mean charges of an element differed by 0.01 e in the median, and by about 0.3 e at most, in perchlorates, where our DFT code's match a calculation with all the electrons."}, "notes": ["A Bader charge is not an oxidation state: in a salt it's usually smaller, and in an alloy it also counts how the atoms share the space.", "Our own script averages the atoms' charges, and gives any maximum of the density on a bond between two like atoms of a non-metal or metalloid to those atoms.", "Electrons between the atoms, as in an electride, count as an atom's unless the density has a maximum there.", "The remaining notes are on the crystal's structure and ground state.", "r²SCAN puts the magnetic metals Cr, Fe and Co too low in energy beside many of their compounds, so one that has been made can seem unstable, most of all where that element is among its competing phases.", "r²SCAN can give a metal moments that are too large, or that the real one lacks, and can choose the wrong order."], "values": {"mean_charges_e": {"Mn": 0.69, "Fe": 0.46, "In": -0.06, "C": -1.56}, "mean_basin_volumes_Å3": {"Mn": 11.1, "Fe": 11.6, "In": 18.6, "C": 10.2}}, "structure": {"cell": {"a": 5.741, "b": 5.453, "c": 4.045, "beta": 92.51}, "sites": [["Mn", "2a", 0, 0, 0], ["Fe", "4f", 0.25, 0.25, 0.5], ["In", "2b", 0, 0.5, 0], ["C", "2c", 0, 0, 0.5]], "relaxed_in": "r²SCAN", "starting_structure": "a calculated one from the Alexandria database"}, "ground_state": {"method": "r²SCAN", "program": "our DFT code", "energy_above_hull_meV_per_atom": 68, "magnetic_order": "antiferromagnetic"}, "notes_on_the_results": {"notes": ["The remaining notes are on the crystal's structure and ground state.", "The crystal's relaxation began in space group P4/mmm with 5 atoms in the primitive cell, and didn't keep that symmetry."]}, "run_times": {"this_property": ["Our DFT code, r²SCAN single point with Bader charges (10 atoms, 700 k-points, spin-polarised): 1.8 min on 16 vCPUs (Intel Xeon)."]}}